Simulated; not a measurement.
{"formula": "Ba2CdS3", "space_group": "Pnma", "property": "lattice thermal conductivity", "of": {"temperature_K": 300}, "method": {"name": "the phonons' Boltzmann equation with three-phonon, four-phonon and isotope scattering, and wave-like tunnelling between branches, on forces from r²SCAN+rVV10", "program": "The DFT code, phono3py 4.13 and FourPhonon 1.3, with our own scripts for the force constants", "known_error": "In our test of r²SCAN near 300 K on 44 crystals that are bonded in three dimensions, it lay typically 13% above single crystals' measured values and 50% above polycrystals', and one in ten was off by a factor of 2."}, "notes": ["The conductivity is a mean over directions, for the perfect lattice as it is at 0 K, whether or not that survives to this temperature.", "The force constants were fitted to the forces in 58 randomly displaced supercells, with Born charges found by perturbation theory with r²SCAN.", "The strongest bonds set the cubic forces' share, which says little of a loosely held atom.", "The carriers' medians are weighted by the heat that each mode carries, and that of the free path needn't be the product of the other two. These medians follow whichever modes still carry the heat, so more scattering can raise them.", "Branches are counted from the lowest at each wavevector.", "The phonons' mesh has 273 wavevectors, and a listed mode's share of the heat is that of all its equivalent wavevectors together. The modes nearest Γ also stand for the longer waves that the mesh misses, so their shares, and those of the lowest frequencies, depend on the mesh.", "Tunnelling between branches is in the conductivity, and is left out of the shares of the heat and of the medians.", "An element's sites are numbered in the order in which the structure lists them.", "Wavevectors q are in the reciprocal axes of the conventional cell.", "The remaining notes are on the crystal's structure and ground state.", "The gap in r²SCAN+rVV10 is typically 20 to 30% too narrow, by our tests."], "values": {"conductivity_W_per_m_K": 2.0, "conductivity_by_axis_W_per_m_K": {"a": 1.8, "b": 2.7, "c": 1.5}, "isotopically_pure_conductivity_W_per_m_K": 2.0, "conductivity_in_100_nm_grains_W_per_m_K": 1.4, "conductivity_by_axis_within_one_100_nm_grain_W_per_m_K": {"a": 1.3, "b": 2.0, "c": 1.0}, "frequency_below_which_heat_is_carried_in_100_nm_grains_cm-1": {"50%": 48, "90%": 103}, "percent_of_heat_by_the_lowest_three_branches_in_100_nm_grains": 42, "lattice_thermal_diffusivity_mm2_per_s": 1.4, "isochoric_heat_capacity_MJ_per_m3_K": 1.41, "heat_carriers": {"median_free_path_nm": 30, "median_speed_km_per_s": 2.1, "median_lifetime_ps": 14, "percent_of_heat_capacity_that_carries_half_the_heat": 0.85}, "frequency_below_which_heat_is_carried_cm-1": {"50%": 38, "90%": 93}, "percent_of_heat_by_frequency_cm-1": {"0 to 20": 13, "20 to 40": 39, "40 to 60": 23, "60 to 80": 11, "80 to 100": 6, "100 to 120": 4, "over 120": 4}, "percent_of_heat_by_branch": {"1": 19, "2": 16, "3": 17, "4": 5, "5": 12, "6": 4, "7 to 72": 27}, "modes_that_carry_the_most_heat": [{"branch": 3, "at": "q = (0, 1/13, 0)", "equivalent_wavevectors": 2, "frequency_cm-1": 25, "speed_km_per_s": 4.1, "lifetime_ps": 61, "percent_of_heat": 4.8}, {"branch": 5, "at": "q = (1/7, 1/13, 1/3)", "equivalent_wavevectors": 8, "frequency_cm-1": 41, "speed_km_per_s": 3.7, "lifetime_ps": 16, "percent_of_heat": 3.1}, {"branch": 5, "at": "q = (1/7, 0, 1/3)", "equivalent_wavevectors": 4, "frequency_cm-1": 33, "speed_km_per_s": 3.8, "lifetime_ps": 22, "percent_of_heat": 2.7}, {"branch": 3, "at": "q = (1/7, 0, 0)", "equivalent_wavevectors": 2, "frequency_cm-1": 21, "speed_km_per_s": 3.8, "lifetime_ps": 43, "percent_of_heat": 2.5}, {"branch": 5, "at": "q = (0, 1/13, 1/3)", "equivalent_wavevectors": 4, "frequency_cm-1": 35, "speed_km_per_s": 3.9, "lifetime_ps": 19, "percent_of_heat": 2.5}, {"branch": 3, "at": "q = (1/7, 1/13, 0)", "equivalent_wavevectors": 4, "frequency_cm-1": 34, "speed_km_per_s": 4.0, "lifetime_ps": 20, "percent_of_heat": 2.4}, {"branch": 3, "at": "q = (0, 0, 1/3)", "equivalent_wavevectors": 2, "frequency_cm-1": 25, "speed_km_per_s": 3.8, "lifetime_ps": 28, "percent_of_heat": 2.3}, {"branch": 1, "at": "q = (1/7, 1/13, 0)", "equivalent_wavevectors": 4, "frequency_cm-1": 17, "speed_km_per_s": 2.1, "lifetime_ps": 58, "percent_of_heat": 1.9}], "heat_capacity_weighted_anharmonic_linewidth_percent_of_frequency": 2.2, "cubic_forces_at_classical_thermal_displacements_percent_of_harmonic": 21, "four_phonon_percent_of_heat_carrying_phonons_scattering": 6, "tunnelling_percent_of_conductivity": 8}, "structure": {"cell": {"a": 8.924, "b": 4.345, "c": 17.258}, "sites": [["Ba", "4c", 0.0785, 0.25, 0.2145], ["Ba", "4c", 0.2361, 0.25, 0.9578], ["Cd", "4c", 0.1215, 0.25, 0.6311], ["S", "4c", 0.0149, 0.25, 0.4038], ["S", "4c", 0.1847, 0.25, 0.775], ["S", "4c", 0.3803, 0.25, 0.5722]], "relaxed_in": "r²SCAN+rVV10", "starting_structure": "a measured one from the Crystallography Open Database"}, "ground_state": {"method": "r²SCAN+rVV10", "program": "dft", "energy_above_hull_meV_per_atom": 0, "magnetic_order": "none"}, "notes_on_the_results": {"notes": ["The conductivity would be 6% higher without four-phonon scattering, and 1% lower in the relaxation-time approximation.", "Our own correction for the longest sound waves, which phono3py's mesh samples poorly, gives 13% of the conductivity.", "The grains' walls are taken to scatter every phonon. The conductivity in grains includes 0.16 W/(m K) of tunnelling, which was calculated again with the walls' scattering added to the modes' widths. The values by axis within one grain include tunnelling.", "Tunnelling isn't calculated again for the mean values without four-phonon scattering and with one isotope of each element, but is held at 0.16 W/(m K).", "By the fitted force constants, the lowest optical mode at Γ is 36 cm⁻¹, moving the atoms mostly along a, with 66% of its kinetic energy on Ba (50% on Ba1 and 16% on Ba2), 18% on Cd and 16% on S (11% on S2); and the lowest mode of the waves that double the cell, at q = (0, 0, 1/2), is 22 cm⁻¹, with 58% of its kinetic energy on Ba (29% on Ba1 and 29% on Ba2), 23% on Cd and 19% on S. Under 40 cm⁻¹ the fit can be off by tens of cm⁻¹, and can hide a weak instability. A mode can be low because its atoms are heavy, so these shares needn't show which atom is held most loosely.", "A separate calculation of its harmonic spectrum, by frozen waves, found no imaginary mode at its own wavevectors."]}, "run_times": {"this_property": ["Drawing of randomly displaced supercells: 2 s on 4 vCPUs (AMD EPYC).", "r²SCAN+rVV10 single point, 62 runs: from 13 s (72 atoms, 4 k-points) to 97 s (120 atoms, 12 k-points) on 16 vCPUs, summing to 24 min.", "r²SCAN DFPT permittivity and Born charges with their ground state (24 atoms, 30 k-points, further k-points of its own for the field's response): 34 s on 16 vCPUs (AMD EPYC).", "phono3py and FourPhonon, phonon Boltzmann transport with three-phonon scattering and randomly sampled four-phonon processes, after a fit of force constants to given forces (24 atoms, 273 three-phonon q-points): 6.0 min on 16 vCPUs (Intel Xeon).", "Together these used 8.1 vCPU-hours."]}}